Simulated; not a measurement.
{"series": "Guests making the same hops into vacancies of amorphous Ru₃₇Ta₃₇N₂₆, in which only the guest changes", "guest": "B", "host": "amorphous Ru₃₇Ta₃₇N₂₆", "what": "One B atom on a site of Ru or Ta, hopping into a vacancy of that site's element beside it. A real glass needn't diffuse by vacancies, which can close up, above all when it's warm.", "method": "Plane-wave PAW DFT in our DFT code, in neutral cells at the host's own lattice, with a Gaussian smearing of 0.1 eV and no vibrational terms. r²SCAN relaxed the atoms to about 0.025 eV/Å, and ran climbing-image elastic bands to 0.06, at the one k-point (¼, ¼, ¼) and without the program's default test that a top has only one unstable direction. Its energies are single points with a search for lower electronic states, on a shifted 2×2×2 mesh, with a smooth cutoff centred on 510 eV, and are extrapolated to no smearing. PBEsol and RPBE have the same structures, scaled to the host's volume in that functional, with no relaxation or search of their own, so a very low barrier can come out negative. They start from r²SCAN's state, or for a foreign guest from V to Ni afresh, with a moment on it.", "search": "The learned potential PET-MAD-S 1.6 tried 24 random vacancies, each with up to three of its nearest like atoms. 21 stayed open at both ends of a hop with a barrier, and each took its easiest such hop. r²SCAN ran 12 of them for the host's own atom, and these are among those that it confirmed. So they aren't a fair sample of all its sites, and probably favour that atom over a guest. A guest starts from that atom's band. The potential also relaxed three bowed paths for it, and r²SCAN ran the lowest that went another way, if that was about as low. Other neighbours' hops, and the vacancy's way back round the guest, weren't tried.", "definitions": "The substitution energy is that of exchanging a host atom for the guest, with both elements as reservoirs. It and the binding count from any lower state to which the host relaxed once its atom was put back (host_settled_by_eV). A vacancy's formation energy is against its own element too. The binding is positive where the guest makes the vacancy cheaper to form. The barrier is the path's top over its start. The activation over the host's own atom is the guest's barrier, less that atom's on the same hop and less the binding. An element's reference is its crystal, relaxed in each functional: α-rhombohedral B; hexagonal close-packed Ru; body-centred cubic Ta. A rate is (kT/h) exp(−barrier/kT), with that prefactor assumed, for a guest that is already at the start. It ignores the hop back, and so is no rate of diffusion. Neighbours lie within 0.45 Å of the sum of the two covalent radii. Charges and volumes are Bader's, and are null where the program warned of unstable basins at or beside the guest, and for Be, whose charges proved erratic. Moments are Hirshfeld's, and in a host that is otherwise no magnet a small one on the cell alone may be an artefact. atoms_near lists those within 3.6 Å of the guest, by their x, y and z from it in Å. band is at the one k-point, and gives each image's distance of the guest from its start in Å, and its energy in eV. Of the other bands, an unfinished one was usually stopped as too high, so its top is no saddle, and one to no well ends under 0.05 eV below its top. band's_warnings are the program's own codes. estimated_change_at_a_relaxed_volume_eV comes from the pressures and the bulk modulus, and isn't included in any value.", "lab_check": "This sort of host hasn't been checked. In metallic glasses, changes between guests in the main method's mean activation over the host's own atom missed those in measured activation energies of diffusion by 105% of their size.", "known_errors": "Sites differ, and one guest's barriers in one host scatter by a median 60% of their mean. A missed path leaves a barrier too high. Twice as many bowed paths from another seed moved 48 barriers by a mean of 0.000 eV (0.0% of their mean size). Going from the one k-point to the mesh moved 1309 barriers of voids and vacancies by a mean of 0.05 eV (5% of their mean size), and a 3×3×3 mesh then moved 16 voids' barriers by a mean of 0.02 eV (1% of their mean size). VASP's r²SCAN, on the same structures, differed from 23 barriers by a mean of 0.005 eV (0.5% of their mean size). The test of a top's order left 13 voids' barriers unchanged, 12 of them in metallic glasses. Three more, in trial cells of nitrides, gave no comparison, as the repeat found a lower start. No larger cell was tried.", "the_host": {"cells": "3 periodic cells with no surface, chosen from four or five for a low energy and no strong Bragg peak, though so small a cell can be partly ordered or demixed. Learned potentials quenched them from the melt (NEP89, under 1 GPa, at about 40 and 100 K/ps), with springs to keep hot anions from pairing. The learned PET-MAD-S 1.6 annealed each briefly and kept whichever of 540 or more local disturbances, swaps of unlike atoms among them, lowered it, and r²SCAN relaxed it to about zero stress. Such a glass can still settle further, and a deposited film can be more porous, less pure or crystalline.", "atoms_in_a_cell": {"N": 28, "Ru": 40, "Ta": 40}, "in_r²SCAN_without_spin": {"density_g_cm3": 13.24, "one_cell's_rough_bulk_modulus_GPa": 230, "states_at_the_Fermi_level_per_eV_and_atom": 0.48, "mean_Bader_charges_e": {"N": -1.59, "Ru": -0.57, "Ta": 1.68}}}, "over_the_hops": {"on_Ru_sites": {"substitution_energy_eV": {"count": 2, "mean": {"r²SCAN": 0.66, "PBEsol": 0.48, "RPBE": 0.57}, "r²SCAN's_range": [-0.01, 1.33], "r²SCAN's_standard_error": 0.67, "methods'_agreement_beyond_0.05_eV": {"on_each_member's_sign": {"agree": 1, "disagree": 0, "too_close_to_tell": 1}, "on_each_pair's_order": {"agree": 1, "disagree": 0}}}, "binding_to_the_vacancy_eV": {"count": 1, "mean": {"r²SCAN": 0.53, "PBEsol": 0.57, "RPBE": 0.52}, "methods'_agreement_beyond_0.05_eV": {"on_each_member's_sign": {"agree": 1, "disagree": 0}}}, "barrier_eV": {"count": 2, "mean": {"r²SCAN": 1.02, "PBEsol": 1.06, "RPBE": 0.93}, "r²SCAN's_range": [0.39, 1.65], "r²SCAN's_standard_error": 0.63, "methods'_agreement_beyond_0.05_eV": {"on_each_member's_sign": {"agree": 2, "disagree": 0}, "on_each_pair's_order": {"agree": 1, "disagree": 0}}}, "activation_over_the_host's_own_atom_eV": {"count": 1, "mean": {"r²SCAN": -0.97, "PBEsol": -0.92, "RPBE": -1.04}, "methods'_agreement_beyond_0.05_eV": {"on_each_member's_sign": {"agree": 1, "disagree": 0}}}}, "on_Ta_sites": {"substitution_energy_eV": {"count": 2, "mean": {"r²SCAN": 2.02, "PBEsol": 2.19, "RPBE": 1.86}, "r²SCAN's_range": [1.52, 2.52], "r²SCAN's_standard_error": 0.5, "methods'_agreement_beyond_0.05_eV": {"on_each_member's_sign": {"agree": 2, "disagree": 0}, "on_each_pair's_order": {"agree": 1, "disagree": 0}}}, "binding_to_the_vacancy_eV": {"count": 1, "mean": {"r²SCAN": 0.62, "PBEsol": 0.86, "RPBE": 0.54}, "methods'_agreement_beyond_0.05_eV": {"on_each_member's_sign": {"agree": 1, "disagree": 0}}}, "barrier_eV": {"count": 1, "mean": {"r²SCAN": 0.39, "PBEsol": 0.5, "RPBE": 0.35}, "methods'_agreement_beyond_0.05_eV": {"on_each_member's_sign": {"agree": 1, "disagree": 0}}}, "activation_over_the_host's_own_atom_eV": {"count": 1, "mean": {"r²SCAN": -1.78, "PBEsol": -2.04, "RPBE": -1.62}, "methods'_agreement_beyond_0.05_eV": {"on_each_member's_sign": {"agree": 1, "disagree": 0}}}}}, "hops": [{"hop": 1, "cell": 1, "between_sites_of": "Ru", "no_binding": "Beside the vacancy the guest led to an arrangement that is lower for the host's own atom too, and that gain would count as binding.", "doubts": ["Some of these results are doubtful; see the notes after them."], "barrier_eV": {"r²SCAN": 0.39, "PBEsol": 0.42, "RPBE": 0.4}, "substitution_energy_eV": {"r²SCAN": -0.01, "PBEsol": -0.36, "RPBE": -0.11}, "barrier_of_the_host's_own_atom_eV": {"r²SCAN": 0.83, "PBEsol": 0.74, "RPBE": 0.73}, "vacancy's_formation_energy_with_no_guest_eV": {"PBEsol": 1.61, "RPBE": 1.44}, "log10_of_the_hop's_rate_per_s": {"100 °C": {"r²SCAN": 7.6, "PBEsol": 7.2, "RPBE": 7.5, "spread": 0.4}, "400 °C": {"r²SCAN": 10.2, "PBEsol": 10.0, "RPBE": 10.2, "spread": 0.2}}, "in_r²SCAN": {"with_no_vacancy": {"distance_from_the_site_Å": 0.5, "neighbours": {"Ru": {"count": 5, "shortest_Å": 2.25, "mean_Å": 2.36}, "Ta": {"count": 4, "shortest_Å": 2.48, "mean_Å": 2.64}}, "charge_e": -0.54, "volume_Å³": 9.5, "moment_μB": 0.0}, "at_the_start": {"neighbours": {"Ru": {"count": 4, "shortest_Å": 2.12, "mean_Å": 2.26}, "Ta": {"count": 3, "shortest_Å": 2.38, "mean_Å": 2.42}}, "charge_e": -0.69, "volume_Å³": 9.8, "moment_μB": 0.0, "atoms_near": "Ru 0.60 -1.62 1.23; Ru -1.20 0.38 1.86; Ru -1.23 0.32 -1.92; Ru 1.43 0.98 1.60; Ta -0.32 2.34 -0.31; Ta -1.90 -1.44 0.20; Ta 2.36 0.38 -0.66; Ru -2.79 1.44 0.05; N 1.82 2.43 -1.08; Ta 0.95 -0.87 -3.05; Ru 0.99 1.68 -2.83; Ru 0.03 -3.47 -0.77"}, "at_the_top": {"neighbours": {"Ru": {"count": 2, "shortest_Å": 2.11, "mean_Å": 2.11}, "Ta": {"count": 4, "shortest_Å": 2.33, "mean_Å": 2.63}}, "charge_e": -0.6, "volume_Å³": 10.8, "moment_μB": 0.0}, "moving_most_across_the_top": "the guest", "jump_Å": 2.76, "neighbours_left_behind": 5, "other_atoms_that_moved_over_1_Å": ["Ta 1.0"], "band": [[0.0, 0.0], [0.6, 0.24], [1.5, -0.03], [1.7, 0.07], [2.1, 0.36], [2.6, -0.07], [2.8, -0.38], [2.8, 0.15], [2.8, 0.03]], "band's_warnings": ["neb_end_point"], "moved_with_spin": false, "rise_in_the_cell's_pressure_from_start_to_top_GPa": -0.02, "estimated_change_at_a_relaxed_volume_eV": {"barrier": 0.0}}, "notes_on_the_results": {"doubts": ["Between its ends the band dips 0.4 eV below both, so the barrier isn't that of leaving the lowest state on the way."]}}, {"hop": 2, "cell": 1, "between_sites_of": "Ta", "no_barrier": "From both sites the guest relaxed to within 1 Å of one place, so it makes no hop between them.", "left_the_site": "With no vacancy beside it, the guest slid 1.2 Å off the site.", "no_binding": "The guest's places with and without the vacancy are 2.3 Å apart, so the difference between two sites would count as binding.", "doubts": ["At the start, the guest lies over 1 Å from its place in the hop of the host's own atom."], "substitution_energy_eV": {"r²SCAN": 1.52, "PBEsol": 1.84, "RPBE": 1.48}, "barrier_of_the_host's_own_atom_eV": {"r²SCAN": 1.47, "PBEsol": 1.43, "RPBE": 1.57}, "vacancy's_formation_energy_with_no_guest_eV": {"r²SCAN": 2.0, "PBEsol": 2.26, "RPBE": 1.8}, "in_r²SCAN": {"with_no_vacancy": {"distance_from_the_site_Å": 1.2, "neighbours": {"Ru": {"count": 3, "shortest_Å": 1.99, "mean_Å": 2.08}, "Ta": {"count": 3, "shortest_Å": 2.41, "mean_Å": 2.45}}, "charge_e": -0.45, "volume_Å³": 9.5, "moment_μB": 0.0}, "at_the_start": {"neighbours": {"N": {"count": 2, "shortest_Å": 1.46, "mean_Å": 1.47}, "Ru": {"count": 2, "shortest_Å": 2.32, "mean_Å": 2.41}, "Ta": {"count": 1, "shortest_Å": 2.63, "mean_Å": 2.63}}, "charge_e": 1.52, "volume_Å³": 5.3, "moment_μB": 0.0}}}, {"hop": 3, "cell": 2, "between_sites_of": "Ta", "left_the_site": "With no vacancy beside it, the guest slid 1.1 Å off the site.", "doubts": ["At the start, the guest lies over 1 Å from its place in the hop of the host's own atom.", "Some of these results are doubtful; see the notes after them."], "barrier_eV": {"r²SCAN": 0.39, "PBEsol": 0.5, "RPBE": 0.35}, "end_over_start_eV": {"r²SCAN": -0.43, "PBEsol": -0.15, "RPBE": -0.49}, "substitution_energy_eV": {"r²SCAN": 2.52, "PBEsol": 2.54, "RPBE": 2.25}, "binding_to_the_vacancy_eV": {"r²SCAN": 0.62, "PBEsol": 0.86, "RPBE": 0.54}, "activation_over_the_host's_own_atom_eV": {"r²SCAN": -1.78, "PBEsol": -2.04, "RPBE": -1.62}, "barrier_of_the_host's_own_atom_eV": {"r²SCAN": 1.54, "PBEsol": 1.68, "RPBE": 1.43}, "vacancy's_formation_energy_with_no_guest_eV": {"r²SCAN": 2.91, "PBEsol": 3.19, "RPBE": 2.65}, "log10_of_the_hop's_rate_per_s": {"100 °C": {"r²SCAN": 7.6, "PBEsol": 6.2, "RPBE": 8.1, "spread": 1.9}, "400 °C": {"r²SCAN": 10.2, "PBEsol": 9.4, "RPBE": 10.5, "spread": 1.1}}, "in_r²SCAN": {"with_no_vacancy": {"distance_from_the_site_Å": 1.1, "neighbours": {"N": {"count": 2, "shortest_Å": 1.44, "mean_Å": 1.46}, "Ru": {"count": 1, "shortest_Å": 2.37, "mean_Å": 2.37}, "Ta": {"count": 2, "shortest_Å": 2.41, "mean_Å": 2.51}}, "charge_e": 1.45, "volume_Å³": 5.1, "moment_μB": 0.0}, "at_the_start": {"neighbours": {"N": {"count": 2, "shortest_Å": 1.44, "mean_Å": 1.48}, "Ru": {"count": 1, "shortest_Å": 2.18, "mean_Å": 2.18}, "Ta": {"count": 1, "shortest_Å": 2.56, "mean_Å": 2.56}}, "charge_e": 1.52, "volume_Å³": 4.7, "moment_μB": 0.0, "atoms_near": "N -0.91 -1.07 0.31; N 1.23 0.29 0.84; Ru -0.38 1.07 -1.86; Ta 1.96 1.38 -0.89; Ru -2.24 -1.11 -1.66; Ta 2.73 -1.18 0.90; Ta -0.38 -2.87 1.16; N 0.23 2.79 1.41; N 1.43 -2.80 0.28; Ru 1.82 -0.41 -2.60; Ta -2.92 -1.07 0.90; Ru -1.34 2.98 0.09; Ru -2.88 1.28 -1.03; Ta 1.89 1.91 2.11"}, "at_the_top": {"neighbours": {"N": {"count": 1, "shortest_Å": 1.39, "mean_Å": 1.39}, "Ru": {"count": 2, "shortest_Å": 2.01, "mean_Å": 2.35}, "Ta": {"count": 1, "shortest_Å": 2.69, "mean_Å": 2.69}}, "charge_e": 1.15, "volume_Å³": 6.3, "moment_μB": 0.0, "atoms_near": "N -0.65 -1.07 0.60; Ru -0.11 1.16 -1.64; N 1.66 0.38 1.16; Ta 2.20 1.44 -0.57; Ru -2.00 -1.05 -1.47; Ru -2.62 1.35 -0.77; Ta -2.68 -1.01 1.15; Ru 2.10 -0.34 -2.31; Ta -0.08 -2.83 1.46; Ru -1.06 3.05 0.36; N 1.72 -2.74 0.58; N 0.50 2.85 1.68; Ta 3.02 -1.11 1.21; Ru 0.01 -1.54 -3.22"}, "moving_most_across_the_top": "the guest", "at_the_end": {"neighbours": {"N": {"count": 1, "shortest_Å": 1.41, "mean_Å": 1.41}, "Ru": {"count": 3, "shortest_Å": 2.04, "mean_Å": 2.23}, "Ta": {"count": 1, "shortest_Å": 2.47, "mean_Å": 2.47}}, "charge_e": 0.84, "volume_Å³": 6.8, "moment_μB": 0.0}, "jump_Å": 1.16, "neighbours_left_behind": 2, "other_atoms_that_moved_over_1_Å": [], "band": [[0.0, 0.0], [0.4, 0.38], [0.8, 0.06], [1.1, -0.25], [1.2, -0.3], [1.2, -0.39], [1.2, -0.53]], "other_bands'_tops_eV": ["0.38"], "moved_with_spin": false, "rise_in_the_cell's_pressure_from_start_to_top_GPa": 0.5, "estimated_change_at_a_relaxed_volume_eV": {"barrier": 0.05}}, "notes_on_the_results": {"doubts": ["At the end, the guest lies over 1 Å from its place in the hop of the host's own atom."]}}, {"hop": 4, "cell": 3, "between_sites_of": "Ru", "barrier_eV": {"r²SCAN": 1.65, "PBEsol": 1.69, "RPBE": 1.46}, "end_over_start_eV": {"r²SCAN": 1.11, "PBEsol": 1.11, "RPBE": 1.0}, "substitution_energy_eV": {"r²SCAN": 1.33, "PBEsol": 1.33, "RPBE": 1.26}, "binding_to_the_vacancy_eV": {"r²SCAN": 0.53, "PBEsol": 0.57, "RPBE": 0.52}, "activation_over_the_host's_own_atom_eV": {"r²SCAN": -0.97, "PBEsol": -0.92, "RPBE": -1.04}, "barrier_of_the_host's_own_atom_eV": {"r²SCAN": 2.09, "PBEsol": 2.05, "RPBE": 1.98}, "vacancy's_formation_energy_with_no_guest_eV": {"r²SCAN": 0.49, "PBEsol": 0.74, "RPBE": 0.46}, "log10_of_the_hop's_rate_per_s": {"100 °C": {"r²SCAN": -9.4, "PBEsol": -10.0, "RPBE": -6.8, "spread": 3.2}, "400 °C": {"r²SCAN": 0.8, "PBEsol": 0.5, "RPBE": 2.2, "spread": 1.7}}, "in_r²SCAN": {"with_no_vacancy": {"distance_from_the_site_Å": 0.6, "neighbours": {"N": {"count": 1, "shortest_Å": 1.48, "mean_Å": 1.48}, "Ru": {"count": 3, "shortest_Å": 2.39, "mean_Å": 2.49}, "Ta": {"count": 4, "shortest_Å": 2.36, "mean_Å": 2.65}}, "charge_e": 0.22, "volume_Å³": 8.7, "moment_μB": 0.0}, "at_the_start": {"neighbours": {"N": {"count": 1, "shortest_Å": 1.48, "mean_Å": 1.48}, "Ru": {"count": 3, "shortest_Å": 2.41, "mean_Å": 2.55}, "Ta": {"count": 4, "shortest_Å": 2.33, "mean_Å": 2.62}}, "charge_e": 0.21, "volume_Å³": 8.9, "moment_μB": 0.0, "atoms_near": "N 0.93 -1.08 -0.40; Ta -1.43 0.41 1.79; Ru -0.46 -1.14 -2.07; Ta -0.86 -2.40 0.19; Ru -2.43 0.61 -0.68; Ru -0.64 2.52 0.53; Ta -0.57 1.77 -2.07; Ta 1.20 -0.63 2.45; N 1.53 1.49 -2.23; N 0.35 -2.50 1.94; Ta 1.75 2.75 -0.49; Ru 1.09 1.95 2.51; Ta 2.20 -1.55 -2.06; Ta 2.02 -2.73 0.74"}, "at_the_top": {"neighbours": {"N": {"count": 1, "shortest_Å": 1.98, "mean_Å": 1.98}, "Ru": {"count": 2, "shortest_Å": 2.13, "mean_Å": 2.17}, "Ta": {"count": 3, "shortest_Å": 2.24, "mean_Å": 2.45}}, "charge_e": -0.3, "volume_Å³": 10.7, "moment_μB": 0.0, "atoms_near": "N 0.45 -1.86 0.53; Ru -1.39 0.81 1.39; Ru 1.77 1.13 -0.71; Ta 1.39 -0.39 1.71; Ta -0.97 1.69 -1.32; Ta -1.28 -1.69 1.78; Ru 0.35 2.68 0.81; Ta 0.81 0.03 -3.10; N 0.87 2.09 -2.37; N -1.23 0.43 -3.02; N 1.55 -1.80 -2.35"}, "moving_most_across_the_top": "the guest", "at_the_end": {"neighbours": {"N": {"count": 1, "shortest_Å": 1.52, "mean_Å": 1.52}, "Ru": {"count": 1, "shortest_Å": 2.32, "mean_Å": 2.32}, "Ta": {"count": 6, "shortest_Å": 2.43, "mean_Å": 2.55}}, "charge_e": -0.06, "volume_Å³": 10.3, "moment_μB": 0.0}, "jump_Å": 3.9, "neighbours_left_behind": 8, "other_atoms_that_moved_over_1_Å": ["N 1.1"], "band": [[0.0, 0.0], [1.1, 0.97], [1.5, 0.46], [2.5, 1.35], [3.3, 0.7], [3.0, 1.65], [3.1, 1.08], [3.8, 0.09], [4.1, 0.56], [4.3, 0.83], [3.9, 1.08]], "band's_warnings": ["neb_end_point"], "other_bands'_tops_eV": ["1.65"], "moved_with_spin": false, "rise_in_the_cell's_pressure_from_start_to_top_GPa": 1.43, "estimated_change_at_a_relaxed_volume_eV": {"barrier": 0.07}}}], "run_times": ["r²SCAN relaxations and elastic bands in our DFT code, for a hop into a vacancy, 4 runs (107 atoms): 36 to 71 s each on one H200.", "searches for lower electronic states, and single points in r²SCAN, PBEsol and RPBE, in our DFT code, 6 runs (107 to 108 atoms): 45 to 153 s each on one H200.", "a search for paths on the learned potential PET-MAD-S 1.6, 4 runs (107 atoms): 79 to 951 s each on 4 vCPUs (AMD EPYC).", "r²SCAN relaxations and elastic bands in our DFT code, for a hop into a vacancy, 4 runs (107 atoms): 26 to 96 s each on one H100.", "searches for lower electronic states, and single points in r²SCAN, PBEsol and RPBE, in our DFT code, 9 runs (107 to 108 atoms): 46 to 156 s each on one H100.", "r²SCAN relaxations in our DFT code, of a guest on the host's site, 4 runs (108 atoms): 382 to 2,166 s each on 8 vCPUs (AMD EPYC, Intel Xeon).", "r²SCAN relaxation of an element's crystal in our DFT code, 3 runs (1 to 12 atoms): 8 to 12 s each on 8 vCPUs (AMD EPYC).", "PBEsol relaxation of an element's crystal in our DFT code, 3 runs (1 to 12 atoms): 7 to 9 s each on 8 vCPUs (AMD EPYC).", "RPBE relaxation of an element's crystal in our DFT code, 3 runs (1 to 12 atoms): 7 to 9 s each on 8 vCPUs (AMD EPYC)."]}